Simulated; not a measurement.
{"formula": "Si2ON2", "space_group": "Cmc2_1", "property": "the elastic constants, and the bulk, shear and Young's moduli, in a hybrid", "method": {"name": "small strains in a hybrid, starting from the crystal as relaxed in r²SCANh", "program": "dft", "run_in": "r²SCANh", "as_run": ["The DFT code strained the relaxed crystal in r²SCANh. Its stresses are corrected for a coarse k-mesh by runs of r²SCAN."], "in_general": "The crystal is strained slightly along each independent direction, in the hybrid that relaxed it and its own magnetic order. Each cell's atoms are relaxed on a coarse k-mesh, and r²SCAN's change of stress on a fine one corrects for that, except in a magnetic or correlated insulator, or where a strain nearly closes r²SCAN's gap. The moduli are Hill's means at 0 K. The DFT code relaxes the crystal and each strained cell's atoms, and gives the stresses. Our own scripts combine them and fit the constants."}, "notes": ["The DFT code strained the relaxed crystal in r²SCANh. Its stresses are corrected for a coarse k-mesh by runs of r²SCAN."], "structure": {"cell": {"a": 8.868, "b": 5.492, "c": 4.848}, "sites": [["Si", "8b", 0.1768, 0.1506, 0], ["O", "4a", 0, 0.2099, 0.0506], ["N", "8b", 0.2186, 0.124, 0.6553]], "relaxed_in": "r²SCANh", "starting_structure": "a measured one from the Crystallography Open Database"}, "values": {"bulk_modulus_in_GPa": 140, "shear_modulus_in_GPa": 104, "Young's_modulus_in_GPa": 250}, "notes_on_the_results": {"notes": ["Elastic constants in GPa (atoms relaxed under strains of about 1%, x along a and y in the plane of a and b): C₁₁ = 333, C₁₂ = 82.7, C₁₃ = 54.2, C₂₂ = 253, C₂₃ = 32.8, C₃₃ = 344, C₄₄ = 147, C₅₅ = 65.2, C₆₆ = 81.0.", "A polycrystal, by Hill's mean: bulk modulus 140 GPa, shear modulus 104 GPa, Young's modulus 250 GPa, Poisson's ratio 0.20.", "Held at r²SCANh's lattice and not its own, and with its atoms relaxed, r²SCAN gives a bulk modulus of 133 GPa and a shear modulus of 102 GPa."]}, "run_times": {"this_calculation": ["r²SCAN relaxation in a fixed cell for the elastic constants (10 atoms, 160 k-points, 5 steps): 12 s on 4 vCPUs (AMD EPYC).", "r²SCAN relaxation in a fixed cell for the elastic constants, 6 runs (10 atoms, 160 k-points): from 8 s (4 steps) to 26 s (5 steps) on 16 vCPUs, summing to 96 s.", "r²SCANh relaxation in a fixed cell for the elastic constants, 6 runs (10 atoms, 36 k-points): from 7 s to 58 s (both of those: 3 steps) on 16 vCPUs, summing to 1.8 min.", "r²SCAN single point for the elastic constants, 12 runs (10 atoms): from 4 s (36 k-points) to 8 s (160 k-points) on 4 vCPUs (AMD EPYC), summing to 66 s.", "Together these used 60 vCPU-minutes."]}}